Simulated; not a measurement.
{"formula": "Ca2SnBiN", "space_group": "P4/mmm", "property": "band gap", "method": {"name": "HSE06, without phonons or spin–orbit coupling, but for the values that name the coupling", "program": "dft", "known_error": "In our tests HSE06 closed several narrow gaps, of up to 0.3 eV, and an optical one of 0.75 eV. A zero can also be false where the real crystal has a lower symmetry."}, "notes": ["The calculation keeps the crystal's symmetry, so it could miss a gap that needs orbitals or charges to order, or atoms to pair."], "structure": {"cell": {"a": 4.953, "c": 4.694}, "sites": [["Ca", "2e", 0, 0.5, 0.5], ["Sn", "1a", 0, 0, 0], ["Bi", "1c", 0.5, 0.5, 0], ["N", "1b", 0, 0, 0.5]], "relaxed_in": "r²SCAN", "starting_structure": "a calculated one from the Alexandria database"}, "values": {"band_gap_eV": 0.0, "band_gap_with_spin_orbit_eV": 0.0}, "ground_state": {"method": "r²SCAN", "program": "dft", "energy_above_hull_meV_per_atom": 118, "band_gap_eV": 0.0, "band_gap_with_spin_orbit_eV": 0.0, "magnetic_order": "none"}, "notes_on_the_results": {"notes": ["When HSE06 is made self-consistent with spin–orbit coupling, there is still no gap."]}, "run_times": {"this_property": ["HSE06 single point with band energies (5 atoms, 128 k-points, bands at 5 k-points): 14 s on 16 vCPUs (AMD EPYC).", "r²SCAN+SOC single point with band energies (5 atoms, 250 k-points, with a search for the band edges over many further k-points): 9 s on 16 vCPUs (AMD EPYC).", "HSE06+SOC single point with band energies (5 atoms, 128 k-points, bands at 1 k-point): 54 s on 16 vCPUs (AMD EPYC).", "Together these used 21 vCPU-minutes."]}}